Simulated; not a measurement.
{"formula": "Li4TiIrO6", "space_group": "C2", "property": "Mössbauer parameters", "of": {"nucleus": "193Ir"}, "method": {"name": "r²SCAN", "program": "dft", "known_error": "These runs use the DFT code's usual PAW data, as the ground state did."}, "notes": ["The hyperfine field rests on the calculated magnetic order, leaves out its orbital and dipolar parts, which can be as large, and isn't given as a value. It has hardly been tested at this nucleus, and may be several times off.", "Spin–orbit coupling is left out, which can move the gradients at and beside Ir. In our tests it moved some heavy elements' by next to nothing, and Bi's in Bi₂Se₃ by over half.", "The gradients are those of the magnetic state, whose order, uneven filling of the orbitals or slight distortion can give a site a gradient or an asymmetry that the structure's symmetry forbids.", "The gradient at Ir depends on how its open d shell is filled, which spin–orbit coupling, left out here, can change. In our tests on four salts of Fe with nearly degenerate d orbitals, the splittings were mostly 1.6 to 3 times too large.", "The remaining notes are on the crystal's structure and ground state.", "The magnetic orders were compared without spin–orbit coupling, which is strong on Ir, and can change which is lowest.", "r²SCAN can choose the wrong magnetic order, or give one to a crystal that really has none."], "caution": "The crystal's structure or ground state is in some doubt; see the notes after the results.", "values": {"sites": {"Ir": {"isomer_shift_mm_per_s": -0.99, "quadrupole_splitting_mm_per_s": -3.78, "Vzz_1e21_V_per_m2": -24.4, "asymmetry": 0.18, "Vzz_axis": "towards a neighbouring O", "contact_hyperfine_field_T": null}}}, "structure": {"cell": {"a": 5.036, "b": 8.716, "c": 5.118, "beta": 109.04}, "sites": [["Li", "2a", 0, 0, 0], ["Li", "2a", 0, 0.3186, 0], ["Li", "2a", 0, 0.6568, 0], ["Li", "2b", 0, 0.1593, 0.5], ["Ti", "2b", 0, 0.8232, 0.5], ["Ir", "2b", 0, 0.4933, 0.5], ["O", "4c", 0.2347, 0.6627, 0.7395], ["O", "4c", 0.243, 0.8292, 0.2682], ["O", "4c", 0.2479, 0.9845, 0.7317]], "relaxed_in": "r²SCAN", "starting_structure": "a calculated one from the Open Quantum Materials Database"}, "ground_state": {"method": "r²SCAN", "program": "dft", "energy_above_hull_meV_per_atom": 27, "magnetic_order": "ferromagnetic", "kind_of_order_is_decided_in_this_method": false}, "notes_on_the_results": {"notes": ["The parameters are for atoms at rest. Velocities are for the γ ray of 73 keV. The splitting has the sign of eQVzz, for the ground level's tabulated quadrupole moment Q of +751 mb (Stone, IAEA, INDC(NDS)-0833, 2021).", "At Ir the calculation gives a contact hyperfine field of −33.3 T, counted as positive along the crystal's net spin moment.", "By Löwdin's projections in the DFT code, Ir's d orbitals hold 7.06 electrons, and dxy + dx²−y² − (dxz + dyz)/2 − dz² is −0.50, with z along the axis of Vzz. These counts move charge from anions to cations, so they compare only between sites with like neighbours, and to about 0.03 electron. A positive imbalance makes Vzz more positive, but uneven p orbitals, which aren't counted, often outweigh it.", "The isomer shift is against Ir metal, from the density at the nucleus by a straight line that is fitted to the measured shifts of 7 sites. So few sites make the known error itself unsure, and five of them are complex ions, which we calculated in salts of our own choice.", "The remaining notes are on the crystal's structure and ground state.", "The magnetic order is undecided, since an order that lay near or below parallel spins in rougher runs has no final run on this structure.", "A distortion to a lower symmetry strains the crystal by up to 0.4% and shifts atoms by up to 0.06 Å, which is averaged out in the structure that is given.", "Without a U, the gap in r²SCAN of a compound with moments on an open d shell can be several times too narrow.", "We don't give the band gap with spin–orbit coupling, which is in doubt."]}, "run_times": {"this_property": ["r²SCAN single point with electric field gradients (24 atoms, 420 k-points, spin-polarised): 2.2 min on 16 vCPUs (Intel Xeon).", "r²SCAN single point (24 atoms, 420 k-points, spin-polarised): 4.5 min on 16 vCPUs (Intel Xeon).", "Together these used 1.8 vCPU-hours."]}}